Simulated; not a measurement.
{"formula": "BaO", "space_group": "P6_3/mmc", "property": "surface energy and band edges", "of": {"face": "(1 1 -2 4)", "termination": "BaO, with BaO at 1.25 Å beneath it as cut"}, "method": {"name": "r²SCAN on a slab, with HSE06 for the band edges that are marked so", "program": "dft", "known_error": "In our tests on ten faces, ionisation energies were on average 0.4 eV off in HSE06 and 0.8 in r²SCAN, and up to 1.1 and 1.7 too low (MgO), and seven faces' affinities 0.3 and 0.4 eV off on average, and up to 0.9 and 1.2; the surface energy is untested."}, "notes": ["The band edges are the crystal's own, and leave out the face's states in the gap.", "The cut breaks 18.2 Ba–O (2.74 Å) bonds per nm², for the two new faces together.", "The slab is bare and stoichiometric. A learned potential (PET-OMat) chose its cut and starting positions, from which r²SCAN relaxed it, with its middle held. A reconstruction may have been missed.", "The remaining notes are on the crystal's structure and ground state.", "A real form can lie above another if it is made at high pressure or temperature. DFT can also misrank two forms, as r²SCAN puts rutile above anatase, and hcp Co above bcc.", "The gap in r²SCAN is typically 20 to 30% too narrow, by our tests."], "values": {"surface_energy_J_per_m2": 0.63, "ionisation_energy_eV": 3.25, "electron_affinity_eV": 0.36, "ionisation_energy_hse06_eV": 3.84, "electron_affinity_hse06_eV": 0.04, "filled_surface_states_above_valence_top_eV": 0.1, "tensile_surface_stress_averaged_over_directions_N_per_m": 0.6, "outer_atoms_move_out_from_slab_middle_A": {"Ba": -0.06, "O": -0.26}}, "measured": ["Measured on BaO (Fm-3m): electron affinity 0.6 eV (approximate, oxide cathode, photoemission and absorption thresholds).", "Measured on BaO (Fm-3m): electron affinity 1 eV (single crystal, approximate value, optical).", "Measured on BaO (Fm-3m): electron affinity 0.57 eV.", "Measured on BaO (Fm-3m): ionisation energy 5 eV (photoemission threshold)."], "structure": {"cell": {"a": 3.787, "c": 6.616}, "sites": [["Ba", "2c", "1/3", "2/3", 0.25], ["O", "2a", 0, 0, 0]], "relaxed_in": "r²SCAN", "starting_structure": "a calculated one from the Materials Project", "slab": {"atoms": 56, "thickness_A": 17.4, "surface_cell": {"a": 6.56, "b": 10.06, "gamma": 90.0}}}, "ground_state": {"method": "r²SCAN", "program": "dft", "energy_above_hull_meV_per_atom": 15, "magnetic_order": "none"}, "notes_on_the_results": {"notes": ["The remaining notes are on the crystal's structure and ground state.", "The crystal lies 15 meV per atom above another structure of this formula, a measured one (COD 9008599) in space group Fm-3m."]}, "run_times": {"this_property": ["The learned potential PET-OMat, first guess at the structure, which DFT may not use (4 atoms): 17 s on 4 vCPUs (AMD EPYC).", "The learned potential PET-OMat, screening and relaxations of candidate slabs, 3 runs (at most 128 atoms): from 22 s (1 face) to 2.1 min (13 faces) on 16 vCPUs, summing to 2.9 min.", "r²SCAN relaxation in a fixed cell (36 atoms, 6 k-points, cell with vacuum, 4 steps): 44 s on 4 vCPUs (Intel Xeon 6975P-C).", "r²SCAN relaxation in a fixed cell, 5 runs (cell with vacuum): from 7 s (20 atoms, 15 k-points, 4 steps) to 22 s (56 atoms, 6 k-points, 6 steps) on 16 vCPUs (AMD EPYC), summing to 75 s.", "r²SCAN single point, 4 runs (cell with vacuum): from 10 s (36 atoms, 8 k-points) to 30 s (56 atoms, 8 k-points) on 16 vCPUs (AMD EPYC), summing to 70 s.", "r²SCAN single point, 8 runs: from 4 s (4 atoms, 192 k-points) to 40 s (28 atoms, 24 k-points, cell with vacuum) on 4 vCPUs, summing to 2.5 min.", "r²SCAN single point with band energies, 3 runs (cell with vacuum): from 21 s (28 atoms, 24 k-points, bands at 26 k-points) to 46 s (56 atoms, 8 k-points, bands at 14 k-points) on 16 vCPUs (AMD EPYC), summing to 1.7 min.", "r²SCAN single point with band energies (4 atoms, 144 k-points, bands at 1 k-point): 5 s on 4 vCPUs (AMD EPYC).", "HSE06 single point with band energies (4 atoms, 144 k-points, bands at 1 k-point): 7 s on 16 vCPUs (Intel Xeon).", "HSE06 single point, 3 runs (cell with vacuum): from 1.8 min (20 atoms, 8 k-points) to 9.4 min (36 atoms, 4 k-points) on 16 vCPUs (AMD EPYC), summing to 18 min.", "Together these used 6.9 vCPU-hours.", "These runs were for 3 cuts of its faces together."]}}